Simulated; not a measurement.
{"formula": "Mg8Ga2Al", "space_group": "Immm", "property": "optical response and colour of a metal", "method": {"name": "r²SCAN", "program": "dft", "known_error": "In our tests on 21 metals, its reflectance near 633 nm missed the measured one by 4 percentage points in the median, but by 19 to 28 in copper, TiN and AuAl₂, and in an earlier test by 38 in VN."}, "notes": ["The spectrum is that of independent particles, without local fields or spin–orbit coupling. The free electrons' damping isn't calculated, but taken as 0.1 eV. The transitions between bands are smeared by 0.1 eV, and their lifetimes, which would smooth peaks and dips, are left out.", "A reflectance is a flat surface's at normal incidence, and the colour is that of its mirror reflection in daylight. They and ε are means over polarisations. The film is free-standing and has that mean ε, and the sunlight is AM1.5G. The sphere is far smaller than the wavelength, and a value for a range is a mean over photon energy.", "The lowest plasmon is taken as the first energy at which ε₁ rises through zero with an ε₂ under 2, or under 5 if that zero is sharp. The strongest peak of energy loss can lie far higher. Over 8 eV ε₁ often grazes zero, so the plasmon can be many eV wide, and another zero could have counted. Its energy hasn't been tested against measurement."], "structure": {"cell": {"a": 4.575, "b": 7.215, "c": 13.703}, "sites": [["Mg", "4g", 0, 0.2926, 0], ["Mg", "4i", 0, 0, 0.1548], ["Mg", "8l", 0, 0.2238, 0.3413], ["Ga", "4j", 0.5, 0, 0.3178], ["Al", "2b", 0, 0.5, 0.5]], "relaxed_in": "r²SCAN", "starting_structure": "a calculated one from the Alexandria database"}, "values": {"unscreened_plasma_energy_of_free_electrons_eV": 5.59, "least_unscreened_plasma_energy_over_polarisations_eV": 5.32, "polarisation_of_plasmon_and_onset": "none, as they are those of the mean ε", "lowest_plasmon_eV": 12.18, "interband_onset_eV": null, "reflectance_percent": {"450 nm": 82, "550 nm": 79, "633 nm": 77, "650 nm": 77}, "permittivity_at_633_nm": {"ε1": -27, "ε2": 41}, "interband_ε2": {"0.5 eV": 52, "0.75 eV": 41, "1 eV": 44, "1.25 eV": 38, "1.5 eV": 58, "2 eV": 38, "3 eV": 9.0, "5 eV": 1.4}, "plasmonic_quality_−ε1/ε2_at_633_nm": 0.67, "colour_CIELAB": {"L*": 91, "a*": -1, "b*": -2, "C*": 2}, "sunlight_absorbed_by_an_opaque_piece_percent": 25, "daylight_through_a_10_nm_film_percent": 10, "width_of_hyperbolic_range_eV": 0.0, "absorption_of_a_small_sphere_in_water_um2_per_um3": {"400 to 700 nm": 6.2, "700 to 1350 nm": 2.8}, "mean_interband_ε2_from_800_to_2500_nm": 44}, "ground_state": {"method": "r²SCAN", "program": "dft", "energy_above_hull_meV_per_atom": 38, "magnetic_order": "none"}, "notes_on_the_results": {"notes": ["The free electrons' plasma energy is 5.59 eV (5.8 along a, 5.7 along b and 5.3 along c). The mean ε₁ first rises through zero at 1.26 eV, but with an ε₂ of 40 that is too damped to count as a plasmon. The lowest zero that is sharp, or has little loss, is the plasmon at 12.18 eV.", "Up to 8 eV, the mean ε₂ of the transitions between bands has a local peak of 62 at 1.6 eV. It is already over 1 at 0.3 eV, the lowest energy that is looked at, so no onset is given. A clear window, in which it stays under 1 just above the plasmon, is looked for only where the plasmon lies under 5 eV.", "At 633 nm, depending on the polarisation, it reflects 75% along a, 80% along b and 76% along c, a contrast of 5 points.", "Between 0.5 and 5 eV, a small sphere of it in water absorbs with its most prominent peak at 1.17 eV, where its cross-section for each volume is 3.6 μm² per μm³ and ε is 1.8 + 23i for the polarisation that absorbs most. By 5 eV that cross-section has risen further, to 109. The sphere's plasmon needs ε₁ near −3.5 and a small ε₂.", "From 1.16 eV to 1.65 eV, ε₁ is negative for one polarisation and positive for another. But to count as hyperbolic it has to be larger in size than ε₂ in both, and no such range is 0.05 eV wide. Within that stretch it comes nearest at 1.52 eV, where ε is 25 + 60i along a, −23 + 55i along b and 7.8 + 67i along c."]}, "run_times": {"this_property": ["r²SCAN single point with independent-particle optics (11 atoms, 300 k-points, 150-point k-mesh for the optics, 123 bands, k·p interpolation between the k-points): 48 s on 4 vCPUs (AMD EPYC)."]}}